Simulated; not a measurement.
{"formula": "KLaCdCl6", "space_group": "P-31c", "property": "refractive index and optical absorption", "method": {"name": "r²SCAN+rVV10 by independent particles, moved to HSE06's gap, without excitons, local fields, phonons or spin–orbit coupling", "program": "dft", "known_error": "In our tests on 54 crystals with direct gaps over 1.2 eV, it missed the refractive index measured below the gap by 3% on average, while Abbe numbers were about a quarter too high, and absorption near the edge was often only half the measured."}, "notes": ["r²SCAN+rVV10 misplaces the f levels of La, so the transitions from or to them are unreliable.", "The onsets rest on HSE06's gap, which is too narrow in such halides, and leave out excitons, which lower a real edge and so take back part of that error. In our tests on five, that gap lay from 1.5 eV under the measured edge of absorption to 0.3 above it.", "The remaining notes are on the crystal's structure and ground state.", "The gap of a halide in r²SCAN+rVV10 is typically 25 to 35% too narrow, by our tests."], "values": {"refractive_index_at_long_wavelengths": 1.69, "electronic_permittivity": 2.87, "refractive_index_at_589_nm": 1.72, "refractive_index_at_589_nm_by_polarisation": {"across c": 1.73, "along c": 1.7}, "birefringence_at_long_wavelengths": 0.027, "birefringence_at_589_nm": 0.03, "abbe_number": 39, "onset_of_direct_absorption_at_1_per_μm_eV": 5.84, "onset_above_band_gap_eV": 0.04, "onset_of_direct_absorption_at_10_per_μm_eV": 6.08, "direct_absorption_at_589_nm_per_μm": 0, "efficiency_of_an_ideal_solar_cell_0.5_μm_thick_by_direct_absorption_percent": 0.0}, "structure": {"cell": {"a": 7.051, "c": 12.947}, "sites": [["K", "2b", 0, 0, 0], ["La", "2c", "1/3", "2/3", 0.25], ["Cd", "2d", "2/3", "1/3", 0.25], ["Cl", "12i", 0.0175, 0.3738, 0.6321]], "relaxed_in": "r²SCAN+rVV10", "starting_structure": "a calculated one from the Alexandria database"}, "ground_state": {"method": "r²SCAN+rVV10", "program": "dft", "energy_above_hull_meV_per_atom": 82, "magnetic_order": "none"}, "notes_on_the_results": {"notes": ["Every transition is moved up by 0.87 eV, which makes the least direct gap 5.82 eV, as in HSE06. The band gap in HSE06 is 5.80 eV, and without phonons nothing is absorbed between the two.", "The transition across r²SCAN+rVV10's least direct gap, at Γ, is weak: its Kane energy 2|p|²/m is 0.46 eV, as a mean over polarisations (0.69 across c and 0.00 along c). That is summed over the 4 transitions within about 0.03 eV of the lowest. The first transition at that point whose mean Kane energy is 1 eV or more lies 0.34 eV higher.", "The polarisations' onsets lie close together: their spread, from where one reaches 1 per μm to where all do, is 0.08 eV.", "Up to 13 eV, the mean ε₂, smoothed by 0.1 eV, has peaks of 3.3 at 7.7 eV and 5.3 at 9.3 eV."]}, "run_times": {"this_property": ["HSE06 single point with band energies (18 atoms, 12 k-points, bands at 4 k-points): 55 s on 16 vCPUs (Intel Xeon).", "r²SCAN+rVV10 single point with independent-particle optics (18 atoms, 48 k-points, 203 bands, k·p interpolation between the k-points): 53 s on 4 vCPUs (Intel Xeon).", "r²SCAN+rVV10 single point with independent-particle optics (18 atoms, 48 k-points, 1 k-point for the optics, 77 empty bands): 31 s on 4 vCPUs (Intel Xeon).", "Together these used 20 vCPU-minutes."]}}